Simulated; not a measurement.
{"formula": "RbAg2TaCl8", "space_group": "P-1", "property": "orbital make-up of the electronic states", "method": {"name": "r²SCAN+rVV10, with Löwdin's projections of the states", "program": "our DFT code", "known_error": "In our tests on 61 crystals, our DFT code and VASP agreed within 0.05 eV on a centre and 1 point on a share nine times in ten, but another choice of orbitals often changes a share by 10 to 60% of itself, and typically moves a centre by 0.1 eV, or by 0.3 for an early metal's d and 0.7 for a metal's p."}, "notes": ["Our DFT code projects the states on free atoms' orbitals, made orthogonal by Löwdin's method, and our own script averages over energy, so counts and shares are approximate.", "A shell's centre is the mean energy of the middle 80% of its filled states, over all its element's atoms, and its marks are the means around their 10% and 90% points. Its count includes its share of the bonds, so a formally empty shell has one too.", "Energies are from the valence-band top, and states are counted down to −12 eV, or −17 for Rb 4p, Ta 5d and Cl 3p. A shell may have gaps between its marks, so its centre is a mean and needn't be a level. Weight in a distant band can pull a mark far out, and the centre too.", "The shares of the highest filled and the lowest empty state are means over any states that are degenerate with them. Those within 0.3 eV can differ, since a flatter band nearby can outweigh that state.", "The rest of the states lies in shells that aren't named, such as most elements' outer s, or in no orbital, as between the atoms. Most metals' empty p shells aren't projected on, so their neighbours' counts and shares take in part of that weight.", "These states are calculated without spin–orbit coupling, which would split Rb 4p and Ta 5d.", "The remaining notes are on the crystal's structure and ground state.", "r²SCAN+rVV10 puts Cu's and Ag's filled d levels too high, so such a compound's gap is typically 1 to 2 eV too narrow, and can close."], "caution": "The crystal's structure or ground state is in some doubt; see the notes after the results.", "values": {"filled_shells": {"Rb 4p": {"electrons_per_atom": 6.0, "centre_eV": -10.06, "lower_mark_eV": -10.1, "upper_mark_eV": -10.0}, "Ag 4d": {"electrons_per_atom": 9.9, "centre_eV": -2.17, "lower_mark_eV": -3.6, "upper_mark_eV": -0.8}, "Ta 5d": {"electrons_per_atom": 3.3, "centre_eV": null, "lower_mark_eV": null, "upper_mark_eV": -3.3}, "Cl 3p": {"electrons_per_atom": 5.4, "centre_eV": -3.25, "lower_mark_eV": -5.2, "upper_mark_eV": -1.2}}, "shares_within_0.3_eV_of_the_valence_band_top_percent": {"Cl 3p": 54, "Ag 4d": 43, "Ta 5d": 1, "the rest": 2}, "shares_within_0.3_eV_of_the_conduction_band_bottom_percent": {"Ta 5d": 68, "Cl 3p": 25, "Ag 4d": 1, "the rest": 7}, "shares_of_the_highest_filled_state_percent": {"Cl 3p": 55, "Ag 4d": 44, "the rest": 2}, "shares_of_the_lowest_empty_state_percent": {"Ta 5d": 70, "Cl 3p": 19, "the rest": 10}}, "structure": {"cell": {"a": 6.782, "b": 6.082, "c": 7.633, "alpha": 78.48, "beta": 81.85, "gamma": 86.95}, "sites": [["Rb", "1a", 0, 0, 0], ["Ag", "2i", 0.5158, 0.6169, 0.1792], ["Ta", "1g", 0, 0.5, 0.5], ["Cl", "2i", -0.0631, 0.5853, 0.7894], ["Cl", "2i", 0.199, 0.8178, 0.3965], ["Cl", "2i", 0.2857, 0.2829, 0.5824], ["Cl", "2i", 0.4303, 0.791, 0.8698]], "relaxed_in": "r²SCAN+rVV10", "starting_structure": "a calculated one from the Alexandria database"}, "ground_state": {"method": "r²SCAN+rVV10", "program": "our DFT code", "energy_above_hull_meV_per_atom": 82, "magnetic_order": "none"}, "notes_on_the_results": {"notes": ["Part of Ta 5d lies far down, among the s bands, which pull its lower mark down to −13.8 eV, and can pull its centre too, which comes out at −5.62 eV, so neither is given as a value.", "The highest energy at which Rb 4p holds most of the states is −9.95 eV, and the next band begins 3.85 eV above that.", "The remaining notes are on the crystal's structure and ground state.", "The crystal's relaxation moved far from the starting structure."]}, "run_times": {"this_property": ["Our DFT code, r²SCAN+rVV10 single point with density of states (12 atoms, 80 k-points, 720-point k-mesh for the density of states): 95 s on 16 vCPUs (Intel Xeon)."]}}